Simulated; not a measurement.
{"formula": "Ba3Ti2O7", "space_group": "Fmm2", "property": "point defect", "of": {"defect": "interstitial Ba"}, "method": {"name": "r²SCAN supercell at one k-point, searched from several starting structures in PBEsol, relaxed in VASP, given its energies by single points in our DFT code, corrected for its size, and set against HSE06's band edges", "program": "VASP 6.6.1 for the supercells' structures, with our DFT code for their energies, our DFT code for the band edges and the permittivity, and pydefect 0.10.1 for the correction", "known_error": "This sort of defect wasn't checked systematically, but donors' levels deeper than 0.1 eV were 0.4 eV from measured ones on average, and anion vacancies' 0.6 eV; formation energies were 0.5 eV off for Schottky and Frenkel pairs, nearly all in halides, and a like calculation of neutral oxygen vacancies was 0.8 eV off. All those tests but the oxygen vacancies' had VASP's energies for the supercells, and not our DFT code's. The cells weren't relaxed again in our DFT code, which would usually change the energies only slightly."}, "notes": ["Charges from +2 to 0 were calculated, in a supercell of 108 atoms whose images lie 12.1 Å apart. There, at one mean-value k-point, away from Γ, VASP relaxed six defect structures with PBEsol, and then, with r²SCAN, the best at each charge that the defect held. A relaxation stops, often at its first step in the second functional, once it is predicted to gain under 4 meV more in the first or 8 meV in the second, and that gain is counted. One that runs out of steps may have up to 50 meV left. The size correction (after Kumagai and Oba) uses a static permittivity of 27 to 50 by axis.", "Only its likeliest places were calculated, so a lower one may have been missed. Only the nearest neighbours are listed, so longer bonds may be left out. In such a compound of Ti, HSE06's gap may be too wide as well as too narrow, and the levels' depths err with it. The edges' error also passes into the formation energies of charged states, and of those with a shallow or localised carrier.", "The remaining notes are on the crystal's structure and ground state.", "The gap in r²SCAN is typically 20 to 30% too narrow, by our tests."], "caution": "Some of these results are doubtful; see the notes after them.", "values": {"host_band_gap_eV": 3.87, "stable_charges": [2, 1], "further_charges_may_be_stable": true, "transition_levels": [{"charges": "+2/+1", "above_valence_band_eV": null, "below_conduction_band_eV": null}], "formation_energy_with_fermi_level_at_valence_band_top_eV": {"+2": -1.66, "+1": null}, "formation_energy_with_fermi_level_in_mid_gap_eV": 2.21, "growth_for_these_energies": {"favours_the_defect": "most", "chemical_potentials_from_elements_at_0_K_eV": {"Ba": -0.55}, "in_equilibrium_with": ["solid Ba₂TiO₄ from the Materials Project", "solid Ti₂O from the Materials Project"]}, "opposite_growth": {"chemical_potentials_from_elements_at_0_K_eV": {"Ba": -4.86}, "in_equilibrium_with": ["O₂ gas at 1000 K and 1 bar", "solid BaTiO₃ from the Materials Project"], "adds_to_formation_energy_eV": 4.31}, "unpaired_electrons": {"+2": 0, "+1": 1}}, "structure": {"cell": {"a": 5.697, "b": 21.234, "c": 5.714}, "sites": [["Ba", "4a", 0, 0, 0], ["Ba", "8c", 0, 0.1835, 0.0014], ["Ti", "8c", 0, 0.095, 0.4882], ["O", "4a", 0, 0, 0.5147], ["O", "8c", 0, 0.1861, 0.5142], ["O", "16e", 0.245, 0.0945, 0.2659]], "relaxed_in": "r²SCAN", "starting_structure": "a calculated one from the Materials Project"}, "ground_state": {"method": "r²SCAN", "program": "our DFT code", "energy_above_hull_meV_per_atom": 5, "magnetic_order": "none"}, "notes_on_the_results": {"notes": ["Aligned by the mean electrostatic potential, HSE06's valence-band top lies 0.72 eV below r²SCAN's, and its conduction-band bottom 0.43 eV above r²SCAN's, whose gap is 2.72 eV with the supercell's settings. Unless it is said below, a deep level stays put while those edges move, so its depth changes by that edge's shift.", "The formation energies and levels are from single points in our DFT code with r²SCAN, at the same k-point, on the structures that VASP relaxed: the perfect cell's and the defect's at a charge of +2, and also as the trapped electron distorts it. The elements' energies are our DFT code's too, as the chemical potentials are. The structures, the spins, the orbitals that decide which states count, the band masses and the relaxation that follows a capture are VASP's. So are r²SCAN's own gap and band edges above.", "It isn't known whether the defect can turn negative.", "At a charge of +2, it has 5 O at 2.50 to 3.03 Å and 4 Ba at 2.94 to 2.97 Å. At a charge of +1 the defect has the localised electron. 26% of its orbital is on one Ti, with 56% in all on six more Ti, up to 5.7 Å away. The first Ti's 6 bonds to O, of 1.89 to 2.19 Å, change by between −0.09 and +0.13 Å.", "These energies put the crystal 5 meV per atom above its competing phases of other formulas, which is within the functional's error, so it is taken as level with them, which narrows the chemical potentials' range or fixes them. From its element at 0 K, whatever else that would form, it costs 0.55 eV less.", "The following capture's numbers are only for information, and aren't settled, since the energy of one of its two charges isn't. At a charge of +1 the defect can capture a hole from the valence-band top, which frees 3.59 eV. The atoms then move, by 1.9 amu^½ Å in mass-weighted distance, and give 0.53 eV to phonons, so the emission peaks at 3.07 eV. Of that relaxation, 0.22 eV is the correction for the cell's size, mostly for the ions' polarisation beyond it. The motion and its forces are only those within the cell. By the forces that set off that motion, the phonons' mean energy is 56 meV, and so the Huang–Rhys factor is 9.4. That makes the band 0.40 eV wide at half its height in the cold, and 0.45 eV at 300 K. The two states' parabolas cross 4.5 eV up, which is the classical barrier to capture without light. Any error in HSE06's gap passes into these energies.", "At a charge of +1 the electron is loosely trapped. In our tests such ones came out up to 1.1 eV deeper than in HSE06, so that charge's energy and levels aren't settled. Whether a charge more negative than +1 is stable isn't known, since that turns on an energy that this method can't give.", "These numbers aren't settled, and are only for information. With the Fermi level at the valence-band top, the formation energy came out at 1.93 eV at a charge of +1 and 5.78 eV or less at 0. A bound isn't a run's energy, but that of the next charge with a weakly bound carrier added. A localised carrier's energy is from an orbital of the distorted cell without it, and moves with its band edge from r²SCAN to HSE06. Counted from the valence-band top, the runs put the level (+2/+1) at 3.59 eV.", "O₂ is taken as no richer than at 1000 K and 1 bar, and all else is at 0 K. With the Fermi level less than 0.83 eV above the valence-band top its energy is below zero, so it would form until it had pushed the Fermi level back."]}, "run_times": {"this_property": ["Our DFT code, r²SCAN single point, 4 runs: from 15 s (12 atoms, 64 k-points) to 2.5 min (109 atoms, 1 k-point, charged cell) on 4 vCPUs (Intel Xeon), summing to 7.4 min.", "Our DFT code, HSE06 single point with band energies (12 atoms, 64 k-points, bands at 2 k-points): 19 min on 16 vCPUs (AMD EPYC).", "Our DFT code, r²SCAN single point with band energies, 2 runs (12 atoms, 135 k-points): 16 s (bands at 4 k-points) and 36 s (bands at 19 k-points) on 4 vCPUs.", "Our DFT code, r²SCAN DFPT Γ-point phonons, permittivity and Born charges with their ground state (12 atoms, 96 k-points, further k-points of its own for the field's response): 36 s on 16 vCPUs (AMD EPYC).", "pydefect, finite-size charge corrections, 12 runs: 2 to 5 s each on 4 vCPUs, summing to 35 s.", "Its runs, timed or not, include those on the perfect crystal, and any on an element, but not those behind its hull of competing phases."]}}